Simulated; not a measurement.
{"formula": "BaCeBS4", "space_group": "P2_1/m", "property": "refractive index and optical absorption", "method": {"name": "r²SCAN by independent particles, moved to HSE06's gap, without excitons, local fields, phonons or spin–orbit coupling", "program": "dft", "known_error": "We have no test on magnets, and in our tests on 54 other crystals with direct gaps over 1.2 eV, it missed the refractive index measured below the gap by 3% on average."}, "notes": ["Spin–orbit coupling, which is left out, splits a partly filled f shell, and may change the gap and this spectrum markedly.", "The onsets share the error of HSE06's gap. We have no test on such magnets, and in our tests on 44 magnetic insulators of 3d metals HSE06 missed the measured gap by 0.7 eV on average.", "The remaining notes are on the crystal's structure and ground state.", "r²SCAN leaves the 4f electron of trivalent Ce at the Fermi level, which can make an insulator a metal. A partly filled 4f shell has several states in r²SCAN, and a calculation can end in one that is up to 0.1 eV per atom above the lowest.", "r²SCAN can choose the wrong magnetic order, or give one to a crystal that really has none."], "caution": "Some of these results are doubtful; see the notes after them.", "structure": {"cell": {"a": 6.126, "b": 6.461, "c": 8.583, "beta": 108.95}, "sites": [["Ba", "2e", 0.2047, 0.25, 0.4214], ["Ce", "2e", 0.2779, 0.25, 0.9534], ["B", "2e", 0.6984, 0.25, 0.802], ["S", "2e", 0.8634, 0.25, 0.0411], ["S", "2e", 0.8941, 0.25, 0.6622], ["S", "4f", 0.5017, 0.0088, 0.756]], "relaxed_in": "r²SCAN", "starting_structure": "a calculated one from the Alexandria database"}, "values": {"refractive_index_at_long_wavelengths": 2.18, "electronic_permittivity": 4.76, "refractive_index_at_589_nm": 2.24, "refractive_index_at_589_nm_by_polarisation": {"at 54° from c": 2.22, "along b": 2.23, "at 35° from a": 2.27}, "birefringence_at_long_wavelengths": 0.045, "birefringence_at_589_nm": 0.049, "abbe_number": 28, "onset_of_direct_absorption_at_1_per_μm_eV": 3.27, "onset_above_band_gap_eV": 0.28, "onset_of_direct_absorption_at_10_per_μm_eV": 5.0, "direct_absorption_at_589_nm_per_μm": 0, "efficiency_of_an_ideal_solar_cell_0.5_μm_thick_by_direct_absorption_percent": 1.2}, "ground_state": {"method": "r²SCAN", "program": "dft", "energy_above_hull_meV_per_atom": 3, "magnetic_order": "antiferromagnetic"}, "notes_on_the_results": {"notes": ["Every transition is moved up by 2.27 eV, which makes the least direct gap 3.27 eV, as in HSE06. The band gap in HSE06 is 2.99 eV, and without phonons nothing is absorbed between the two.", "The transition across r²SCAN's least direct gap is forbidden or nearly so: its Kane energy 2|p|²/m is under 0.01 eV. The first transition at that point whose mean Kane energy is 1 eV or more lies 2.85 eV higher.", "Some polarisation reaches 1 per μm at 3.27 eV, but from 3.44 to 3.64 eV none does, and only at 4.52 eV do they all. The first polarisation lies at 41° from b and the last at 31° from c, 76° apart. In between, the strongest absorption falls back to 0.00 per μm, at 3.54 eV.", "Up to 10 eV, the mean ε₂, smoothed by 0.1 eV, has peaks of 0.27 at 3.9 eV and 8.8 at 8.5 eV.", "Sunlight (AM1.5G) offers 1.9 mA/cm² above the band gap of 2.99 eV, of which a film 500 nm thick on a mirror, with no reflection at its front, absorbs 0.5 by direct transitions. With only the radiative loss of a perfect absorber with that gap, a film's efficiency would be 1.2%. That is as uncertain as the absorption near the edge.", "The shift exceeds the gap that it corrects, so the strength of the absorption near the edge is uncertain. Where that absorption is strong, the index is uncertain too, even at long wavelengths. In a magnet one shift for all transitions is crude, and those within an ion's own shell, which colour many such crystals, are missing. Its magnetic order, with its orbitals, has less symmetry than the given structure, and so adds to any difference between polarisations. Domains, or warmth, would average that part out. r²SCAN misplaces the f levels of Ce, so the transitions from or to them are unreliable.", "A weaker band lies below the main absorption, and the onset at 1 per μm may be either's.", "The remaining notes are on the crystal's structure and ground state.", "In its magnetic order, a distortion strains the crystal by up to 0.4% and shifts atoms by up to 0.03 Å, which is averaged out in the structure that is given.", "Beside the open 4f shell of trivalent Ce, the gap in r²SCAN usually opens at the 4f levels, and one of this size was typically a third of HSE06's in our tests."]}, "run_times": {"this_property": ["HSE06 single point with band energies (28 atoms, 18 k-points, bands at 8 k-points, spin-polarised): 34 min on 32 vCPUs (Intel Xeon).", "r²SCAN single point with independent-particle optics (28 atoms, 60 k-points, 187 empty bands, k·p interpolation between the k-points, spin-polarised): 48 min on 32 vCPUs (Intel Xeon).", "r²SCAN single point with independent-particle optics (28 atoms, 60 k-points, 1 k-point for the optics, 109 empty bands, spin-polarised): 6.1 min on 16 vCPUs (Intel Xeon).", "Together these used 46 vCPU-hours."]}}